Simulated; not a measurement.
{"formula": "ZnVF6", "space_group": "P-1", "property": "band gap", "method": {"name": "HSE06, without phonons or spin–orbit coupling", "program": "dft", "known_error": "In our tests on 44 magnetic insulators of 3d metals, HSE06 missed the measured gap, mostly an edge of absorption, by 0.7 eV on average, and was usually too wide."}, "notes": ["Excitations within a partly filled d shell can absorb light far below this gap.", "Coordinates of k are in the reciprocal axes of the conventional cell.", "The remaining notes are on the crystal's structure and ground state.", "r²SCAN+U can choose the wrong magnetic order, or give one to a crystal that really has none.", "A U can give moments to a compound with one d electron that really has none, as it does the metal SrVO₃, and VO₂, whose ions really pair.", "With a U, an order of the d orbitals can distort a crystal far more than it really does."], "caution": "The crystal's structure or ground state is in some doubt; see the notes after the results.", "values": {"band_gap_eV": 3.27, "gap_type": "direct", "valence_top_at": "zone-boundary point k = (0.5, 0.5, 0)", "conduction_bottom_at": "zone-boundary point k = (0.5, 0.5, 0)", "least_direct_gap_eV": 3.27, "sizes_of_the_largest_moments_within_atomic_spheres_μB": {"V": 0.78}}, "structure": {"cell": {"a": 5.01, "b": 5.016, "c": 5.332, "alpha": 62.79, "beta": 62.13, "gamma": 60.52}, "sites": [["Zn", "1a", 0, 0, 0], ["V", "1h", 0.5, 0.5, 0.5], ["F", "2i", 0.1365, 0.7385, 0.7426], ["F", "2i", 0.268, 0.6219, 0.2577], ["F", "2i", 0.3834, 0.1448, 0.7347]], "relaxed_in": "r²SCAN+U (U = 1 eV on V)", "starting_structure": "a calculated one from the Materials Project"}, "ground_state": {"method": "r²SCAN+U", "program": "dft", "energy_above_hull_meV_per_atom": 0, "band_gap_eV": 1.36, "magnetic_order": "ferromagnetic", "kind_of_order_is_decided_in_this_method": false}, "notes_on_the_results": {"notes": ["Both edges belong to the majority spin.", "The valence bands are as high at a point near k = (0.36, 0.32, 0.7), to within 0.01 eV.", "The remaining notes are on the crystal's structure and ground state.", "The crystal's relaxation began in space group R-3 with 8 atoms in the primitive cell, and didn't keep that symmetry.", "The magnetic order is undecided, since the lowest states are too close to rank with confidence.", "The gap depends on the order: in r²SCAN+U and on the same k-points, another state, with opposed spins and no net moment, has a gap that is 0.06 eV wider."]}, "run_times": {"this_property": ["HSE06 single point with band energies (8 atoms, 4×4×4 k-mesh, bands at 1 k-point, spin-polarised): 26 s on 16 vCPUs (AMD EPYC)."]}}